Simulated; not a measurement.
{"material": "amorphous SiO₂/largely crystalline HfO₂ with an oxide layer of 50% Be and 50% Nb, at 10.9×10¹⁴ cations/cm²", "family": "thinner and thicker dipole layers between amorphous silica and largely crystalline hafnia", "design": {"dopant": "Nb", "codopant": "Be", "share": 50, "cations": 12}, "added_cations_1e14_per_cm2": {"Be": 5.44, "Nb": 5.44}, "method": "Learned potentials made this structure. NEP89 quenched the two films, and PET-MAD relaxed them, and then, with every mass set to 25 u, melted the middle of the stack at 5000 K, held it at 3200 K for 4.5 ps, cooled it to 1400 K in 9 ps and then to 100 K, and relaxed it. r²SCAN at 500 eV (PAW, Γ point, dipole correction) then relaxed it for up to 12 steps, towards 0.12 eV/Å. Atoms tagged 0 stayed where the potentials put them, and those tagged 2 moved as one body. The undoped stacks' and crystalline oxides' values were calculated beforehand in the DFT code, with the same PAW files. A threshold shift is the vacuum step of a blank, which is the same stack with a layer of HfO₂, less this stack's. The blank's layer has as many cations as this one. What HSE06 adds to the blank is taken from a blank with eight. No cell was tested for whether bonds still join the silica to the hafnia.", "check_against_measurements": "At this dose the method failed its check. With La, Al and Y, mean shifts from the blank were 0.37 V off, where predicting no shift gives 0.29, though the three came out in the measured order. From the stack with no layer, which wasn't the check's zero, they were 0.20 V off. The measured values were interpolated or scaled from other doses, and the other elements and quantities are unchecked at this one. No measured shift was compared for Be. No measured shift was compared for Nb.", "limits": "There is no silicon channel, gate metal or fixed charge, and the layer was put at the interface by hand. The potentials have no explicit long-range electrostatics. PET-MAD's energies favour large dipoles more than r²SCAN's do, so it probably exaggerates differences between layers. The slab's free faces can set its gap. The melt's height is fixed by an assumed volume for each oxide, which the added thickness mostly repeats.", "note": "This is one small glass. Its step scatters from glass to glass by 0.6 to 1.2 V, depending on the layer, so only the mean of many is a prediction. A state's shares are as the DFT code divides it among the atoms, and another division would give other shares.", "zero_of_the_shifts": "The blank only adds HfO₂ to HfO₂, which should shift nothing, yet its vacuum step lies 0.41 ± 0.05 V from that of the stack with no layer, for an unknown cause. So the zero of these shifts is unsure by about that much, and those from the blank were mostly more negative than the measured ones. This layer's mean shift is negative from the blank and positive from the stack with no layer, so the calculation doesn't show which way it moves a threshold.", "threshold_shift_of_all_cells_V": {"mean": -0.128, "standard_error": 0.07, "cells": 126, "mean_from_the_stack_with_no_layer": 0.292}, "r2SCAN": {"vacuum_step_hafnia_less_silica_eV": -2.731, "slab_gap_eV": 2.859, "highest_filled_state_shares": {"O": 0.94, "Si": 0.03, "Hf": 0.0, "Nb": 0.0, "Be": 0.03}, "lowest_empty_state_shares": {"O": 0.34, "Si": 0.0, "Hf": 0.09, "Nb": 0.56, "Be": 0.01}, "threshold_shift_V": 0.66, "largest_force_left_eV_per_angstrom": 0.074, "dopants": {"Be": {"effective_coordination_number": 3.4, "oxygen_bond_angstrom": 1.603, "share_of_its_oxygens_on_Si": 0.16, "share_of_its_oxygens_on_Hf": 0.58}, "Nb": {"effective_coordination_number": 4.43, "oxygen_bond_angstrom": 1.898, "share_of_its_oxygens_on_Si": 0.15, "share_of_its_oxygens_on_Hf": 0.7}}, "Si_O_Si_bridges": 45, "oxygens_on_one_Si": 6, "O_O_bonds": 0}, "structure_from_the_learned_potentials": {"cell_angstrom": [10.5, 10.5, 30.0], "elements": "O O O Si O O Si Si O O O O O O Si O O Si Si O O O Si O O Si Si Si Si O O O Si Si O O O O O O O O O Si O Si O O O O O O Si Si Si O Si O Si O Si O O Si O Si Si O O O O O O O Hf Hf O O O Hf O O O Hf O Hf Hf O O O O Hf O Hf O O Hf O Hf O Hf O O Hf O Hf O O O O O O Hf O O O O Hf Hf Hf O O O O O Hf O Hf O O O Hf Hf Hf O O Hf O Hf O O O O O O Nb Nb O O Nb O O O Nb Be O O O Be Be O Nb Be Nb O Be O O O O O Be O O O O O", "tags": "010101000100110001111001111100000010100001110011001100111000000011110011212111122111122221111111211112222122122221112211222111121211211221221121111111111111111111111111111111111", "positions_angstrom": [[1.491, 1.993, 8.868], [2.241, 4.382, 10.173], [9.067, 2.102, 5.362], [6.688, 9.08, 10.901], [9.126, 8.83, 7.52], [2.261, 6.274, 12.132], [10.117, 4.784, 8.244], [3.852, 3.66, 6.531], [1.049, 8.034, 7.587], [5.475, 8.358, 10.05], [8.272, 7.332, 5.52], [5.706, 0.946, 8.089], [7.375, 2.139, 9.814], [0.304, 10.123, 9.072], [5.2, 6.271, 7.146], [8.322, 10.027, 5.325], [3.523, 3.583, 8.092], [0.674, 0.951, 9.901], [2.112, 4.712, 11.757], [0.605, 4.257, 12.2], [6.05, 9.643, 12.216], [2.605, 4.09, 5.619], [10.39, 8.672, 8.523], [1.488, 0.478, 11.225], [9.365, 6.188, 11.847], [8.412, 2.186, 11.058], [6.554, 1.9, 13.267], [9.773, 4.717, 11.388], [1.323, 4.971, 5.994], [8.034, 4.657, 5.716], [4.728, 7.453, 6.14], [4.507, 6.543, 8.593], [7.152, 0.854, 8.84], [3.943, 8.838, 6.436], [2.824, 7.997, 10.32], [4.949, 4.838, 6.442], [10.096, 4.726, 9.812], [9.481, 3.463, 7.54], [6.614, 1.457, 5.644], [8.233, 0.871, 7.622], [0.058, 4.29, 5.254], [7.311, 10.086, 9.78], [3.227, 3.819, 12.511], [4.097, 7.975, 9.286], [1.112, 4.947, 7.622], [1.286, 8.006, 5.974], [9.832, 1.654, 10.498], [3.566, 2.203, 10.444], [4.82, 10.1, 6.009], [6.773, 6.34, 7.407], [8.562, 3.706, 11.607], [9.978, 7.619, 9.651], [9.26, 3.594, 5.923], [5.319, 1.043, 6.499], [2.69, 3.04, 9.352], [2.625, 8.855, 12.873], [3.839, 2.376, 12.035], [9.29, 6.03, 7.605], [9.034, 8.709, 5.896], [0.013, 8.662, 5.246], [8.076, 6.075, 6.523], [2.578, 8.879, 5.586], [1.52, 6.485, 5.497], [8.101, 0.973, 5.999], [6.788, 3.316, 14.078], [2.045, 7.831, 11.74], [9.537, 7.656, 11.202], [0.441, 8.255, 11.845], [3.565, 8.89, 8.015], [4.25, 2.17, 6.103], [3.19, 1.289, 13.059], [7.852, 1.45, 12.398], [6.914, 5.421, 24.048], [0.3, 5.114, 19.309], [4.202, 5.658, 24.147], [4.819, 9.281, 20.496], [0.074, 7.314, 21.004], [3.39, 9.634, 21.988], [7.674, 1.656, 19.112], [4.318, 1.756, 24.187], [8.226, 0.307, 24.189], [5.369, 3.748, 20.723], [7.835, 3.937, 20.955], [1.044, 8.696, 16.432], [1.067, 2.242, 14.414], [6.983, 7.349, 23.361], [1.42, 3.614, 22.578], [5.28, 7.371, 24.58], [10.5, 3.539, 24.167], [9.8, 7.353, 18.704], [7.383, 10.454, 16.88], [9.59, 5.97, 17.177], [2.884, 5.417, 18.573], [8.704, 1.406, 17.164], [4.999, 2.406, 18.596], [2.672, 2.993, 17.111], [9.576, 9.129, 23.982], [9.126, 2.082, 15.426], [4.095, 5.312, 20.303], [6.228, 0.217, 20.75], [9.72, 1.188, 20.292], [8.042, 8.107, 24.754], [8.329, 6.232, 22.216], [9.192, 5.158, 23.741], [5.709, 2.005, 22.754], [1.434, 3.48, 18.815], [2.732, 2.165, 23.105], [4.912, 5.446, 22.332], [0.867, 10.417, 20.629], [2.348, 5.071, 23.584], [2.997, 0.048, 24.346], [8.501, 9.062, 22.272], [6.404, 3.927, 22.599], [1.256, 6.665, 17.193], [2.293, 3.717, 20.633], [2.702, 7.721, 15.486], [10.275, 6.818, 24.227], [4.191, 8.985, 23.817], [3.361, 6.182, 16.54], [9.005, 8.36, 20.362], [4.649, 3.706, 24.662], [5.51, 0.066, 24.307], [8.037, 3.346, 23.646], [10.121, 2.398, 18.761], [10.454, 4.994, 22.083], [9.042, 5.442, 20.388], [6.283, 9.132, 18.977], [9.403, 1.85, 23.524], [7.613, 7.03, 20.035], [0.224, 0.401, 24.134], [2.446, 6.508, 21.041], [6.732, 3.518, 19.176], [6.846, 0.166, 22.681], [1.343, 6.954, 19.296], [0.28, 4.206, 16.766], [2.895, 7.399, 24.043], [1.705, 0.269, 22.614], [6.111, 0.786, 14.327], [1.312, 6.876, 22.835], [5.816, 8.82, 22.414], [0.34, 1.944, 21.977], [8.42, 1.304, 21.826], [0.854, 8.845, 22.95], [1.557, 8.946, 18.435], [8.776, 10.099, 19.478], [6.776, 4.256, 15.675], [8.254, 8.953, 16.1], [5.421, 2.318, 12.205], [4.712, 9.316, 14.561], [1.63, 0.159, 13.157], [8.271, 5.318, 15.727], [8.075, 8.295, 11.337], [7.454, 8.954, 14.519], [3.733, 1.306, 18.0], [10.106, 1.563, 14.412], [1.915, 1.391, 18.77], [9.845, 7.681, 15.88], [5.669, 5.357, 18.802], [4.925, 0.194, 15.131], [6.073, 9.573, 13.732], [8.33, 4.886, 18.541], [1.586, 3.519, 15.636], [3.25, 8.836, 14.492], [6.122, 7.256, 18.468], [4.786, 7.309, 20.117], [1.851, 10.299, 19.321], [3.615, 10.279, 19.246], [4.67, 7.474, 17.365], [10.336, 0.372, 13.456], [7.569, 7.457, 17.183], [4.175, 0.718, 16.358], [7.133, 0.126, 19.429], [5.154, 5.143, 15.942], [7.089, 3.022, 17.037], [2.494, 4.954, 15.056], [1.913, 9.951, 14.991], [9.892, 10.142, 16.609]]}, "structure_after_r2SCAN": {"cell_angstrom": [10.5, 10.5, 30.0], "elements": "O O O Si O O Si Si O O O O O O Si O O Si Si O O O Si O O Si Si Si Si O O O Si Si O O O O O O O O O Si O Si O O O O O O Si Si Si O Si O Si O Si O O Si O Si Si O O O O O O O Hf Hf O O O Hf O O O Hf O Hf Hf O O O O Hf O Hf O O Hf O Hf O Hf O O Hf O Hf O O O O O O Hf O O O O Hf Hf Hf O O O O O Hf O Hf O O O Hf Hf Hf O O Hf O Hf O O O O O O Nb Nb O O Nb O O O Nb Be O O O Be Be O Nb Be Nb O Be O O O O O Be O O O O O", "tags": "010101000100110001111001111100000010100001110011001100111000000011110011212111122111122221111111211112222122122221112211222111121211211221221121111111111111111111111111111111111", "positions_angstrom": [[1.491, 1.993, 8.868], [2.253, 4.357, 10.168], [9.067, 2.102, 5.362], [6.715, 9.067, 10.865], [9.126, 8.83, 7.52], [2.291, 6.255, 12.113], [10.117, 4.784, 8.244], [3.852, 3.66, 6.531], [1.049, 8.034, 7.587], [5.483, 8.356, 10.04], [8.272, 7.332, 5.52], [5.706, 0.946, 8.089], [7.388, 2.14, 9.807], [0.314, 10.112, 9.089], [5.2, 6.271, 7.146], [8.322, 10.027, 5.325], [3.523, 3.583, 8.092], [0.692, 0.947, 9.89], [2.143, 4.69, 11.745], [0.635, 4.24, 12.2], [6.097, 9.671, 12.171], [2.605, 4.09, 5.619], [10.39, 8.672, 8.523], [1.529, 0.499, 11.215], [9.4, 6.179, 11.865], [8.446, 2.19, 11.027], [6.641, 1.91, 13.217], [9.802, 4.711, 11.387], [1.323, 4.971, 5.994], [8.034, 4.657, 5.716], [4.728, 7.453, 6.14], [4.507, 6.543, 8.593], [7.152, 0.854, 8.84], [3.943, 8.838, 6.436], [2.831, 7.986, 10.303], [4.949, 4.838, 6.442], [10.115, 4.729, 9.815], [9.481, 3.463, 7.54], [6.614, 1.457, 5.644], [8.233, 0.871, 7.622], [0.058, 4.29, 5.254], [7.342, 10.072, 9.754], [3.261, 3.793, 12.49], [4.105, 7.975, 9.274], [1.112, 4.947, 7.622], [1.286, 8.006, 5.974], [9.865, 1.665, 10.48], [3.619, 2.194, 10.414], [4.82, 10.1, 6.009], [6.773, 6.34, 7.407], [8.59, 3.701, 11.598], [9.999, 7.613, 9.654], [9.26, 3.594, 5.923], [5.319, 1.043, 6.499], [2.705, 3.023, 9.343], [2.682, 8.84, 12.837], [3.924, 2.376, 11.994], [9.29, 6.03, 7.605], [9.034, 8.709, 5.896], [0.013, 8.662, 5.246], [8.076, 6.075, 6.523], [2.578, 8.879, 5.586], [1.52, 6.485, 5.497], [8.101, 0.973, 5.999], [6.947, 3.305, 14.039], [2.067, 7.813, 11.723], [9.559, 7.642, 11.202], [0.47, 8.235, 11.847], [3.565, 8.89, 8.015], [4.25, 2.17, 6.103], [3.341, 1.241, 12.999], [7.925, 1.418, 12.358], [7.113, 5.459, 23.963], [0.483, 5.161, 19.237], [4.401, 5.696, 24.063], [5.015, 9.34, 20.407], [0.258, 7.35, 20.914], [3.588, 9.676, 21.909], [7.84, 1.696, 19.023], [4.517, 1.793, 24.102], [8.425, 0.344, 24.105], [5.564, 3.783, 20.651], [8.038, 3.973, 20.861], [1.215, 8.724, 16.376], [1.254, 2.217, 14.32], [7.182, 7.386, 23.276], [1.619, 3.652, 22.493], [5.479, 7.409, 24.496], [10.699, 3.576, 24.082], [9.981, 7.408, 18.604], [7.568, 10.497, 16.749], [9.78, 6.0, 17.08], [3.07, 5.446, 18.494], [8.898, 1.421, 17.094], [5.159, 2.48, 18.509], [2.851, 3.034, 17.01], [9.775, 9.166, 23.898], [9.342, 2.152, 15.389], [4.301, 5.361, 20.22], [6.43, 0.264, 20.67], [9.909, 1.248, 20.219], [8.241, 8.144, 24.669], [8.528, 6.269, 22.132], [9.391, 5.196, 23.656], [5.908, 2.043, 22.669], [1.623, 3.54, 18.722], [2.931, 2.202, 23.02], [5.111, 5.483, 22.248], [1.057, 10.464, 20.544], [2.547, 5.108, 23.5], [3.196, 0.085, 24.262], [8.7, 9.1, 22.187], [6.603, 3.964, 22.514], [1.431, 6.694, 17.131], [2.477, 3.757, 20.547], [2.863, 7.71, 15.415], [10.474, 6.856, 24.142], [4.39, 9.023, 23.732], [3.541, 6.186, 16.456], [9.209, 8.419, 20.246], [4.848, 3.743, 24.577], [5.709, 0.104, 24.222], [8.236, 3.383, 23.561], [10.293, 2.483, 18.725], [10.659, 5.038, 22.006], [9.23, 5.493, 20.304], [6.458, 9.202, 18.874], [9.602, 1.888, 23.439], [7.803, 7.105, 19.955], [0.423, 0.438, 24.05], [2.65, 6.552, 20.964], [6.92, 3.571, 19.081], [7.045, 0.203, 22.596], [1.534, 6.987, 19.222], [0.464, 4.238, 16.702], [3.094, 7.436, 23.958], [1.904, 0.306, 22.529], [6.203, 0.797, 14.274], [1.511, 6.914, 22.751], [6.016, 8.857, 22.329], [0.536, 1.99, 21.896], [8.614, 1.345, 21.751], [1.053, 8.882, 22.865], [1.753, 8.976, 18.386], [8.968, 10.165, 19.382], [6.967, 4.305, 15.592], [8.427, 8.99, 15.977], [5.509, 2.386, 12.175], [4.833, 9.302, 14.509], [1.735, 0.17, 13.12], [8.461, 5.375, 15.639], [8.086, 8.262, 11.318], [7.588, 8.968, 14.421], [3.9, 1.361, 17.92], [10.281, 1.579, 14.374], [2.065, 1.428, 18.655], [10.023, 7.73, 15.794], [5.853, 5.405, 18.736], [5.025, 0.188, 15.06], [6.179, 9.579, 13.674], [8.506, 4.967, 18.452], [1.738, 3.522, 15.544], [3.368, 8.842, 14.428], [6.3, 7.309, 18.379], [4.977, 7.368, 20.044], [2.039, 10.348, 19.24], [3.785, 10.351, 19.199], [4.825, 7.504, 17.311], [10.44, 0.35, 13.476], [7.717, 7.535, 17.086], [4.321, 0.732, 16.297], [7.325, 0.174, 19.349], [5.343, 5.183, 15.868], [7.282, 3.089, 16.963], [2.645, 4.96, 14.986], [2.08, 9.959, 14.956], [10.082, 10.183, 16.566]]}, "run_times": ["melt and quench of 2 cells with the learned potential PET-MAD, 64 runs (177 atoms): 2,100 to 5,420 s each on 4 vCPUs (AMD EPYC, Intel Xeon).", "r²SCAN relaxation, 127 runs (177 atoms): 115 to 738 s each on 16 vCPUs (AMD EPYC, Intel Xeon).", "HSE06 single point, 4 runs (177 atoms): 435 to 541 s each on 16 vCPUs (AMD EPYC)."]}